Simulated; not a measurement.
{"material": "amorphous Y₃₉Hf₃₈La₂₃ oxynitride with 45% N", "nominal_atomic_percent": {"Hf": 15.97, "La": 9.67, "N": 26.09, "O": 31.89, "Y": 16.39}, "how_its_cells_were_made": "The learned potential PET-MAD-S 1.6 cooled 6 melts of about 100 atoms (starting temperature 4400 to 4500 K) at 98 to 290 K/ps, with its pressure corrected to DFT's, to 45% of their starting temperature, and then to 300 K in a few ps. VASP, in r²SCAN+rVV10 without spin, then relaxed each glass's atoms and volume at 0 K. Springs kept the hot anions from pairing. So fast a quench leaves more disorder than a real glass has, and the composition may really crystallise or unmix.", "cell": "Number 1 of 6. One cell's values scatter about the glass's.", "atoms_in_the_cell": {"Hf": 16, "La": 10, "N": 26, "O": 32, "Y": 16}, "structure": {"method": "A learned potential's quench, last relaxed in r²SCAN+rVV10 by our DFT code.", "cubic_cell_side_angstrom": 11.581, "positions_angstrom": {"Hf": [[1.51, 2.69, 0.14], [7.14, 8.3, 10.73], [2.24, 4.69, 9.14], [8.86, 9.47, 4.72], [10.62, 4.0, 1.74], [11.07, 6.05, 3.98], [7.42, 3.77, 7.83], [7.57, 2.97, 0.04], [6.8, 9.56, 7.24], [7.11, 3.62, 2.89], [8.08, 6.79, 7.93], [4.87, 9.08, 1.15], [3.32, 9.43, 6.94], [10.43, 1.09, 11.2], [4.87, 3.1, 9.67], [9.76, 0.32, 7.32]], "La": [[1.16, 6.8, 0.9], [10.05, 9.33, 10.01], [7.83, 11.02, 1.31], [1.04, 1.48, 8.64], [2.66, 8.27, 3.74], [6.22, 7.06, 4.78], [1.85, 2.98, 3.6], [4.68, 5.56, 1.04], [10.28, 1.09, 3.67], [10.45, 5.39, 9.73]], "N": [[2.72, 2.9, 10.06], [8.27, 1.85, 7.25], [10.8, 7.67, 8.61], [8.35, 1.14, 11.22], [2.45, 11.36, 7.55], [6.15, 10.02, 11.19], [8.53, 4.25, 1.34], [9.33, 10.59, 3.06], [6.67, 8.14, 8.74], [10.37, 10.41, 5.95], [3.29, 5.49, 7.68], [6.46, 5.61, 7.27], [9.16, 4.85, 7.9], [5.17, 8.88, 6.1], [8.22, 8.12, 6.36], [0.58, 8.77, 11.01], [5.29, 2.74, 7.74], [5.95, 2.92, 1.34], [10.78, 3.89, 3.75], [11.32, 1.49, 6.63], [1.04, 4.36, 1.24], [6.97, 3.48, 9.8], [6.03, 7.3, 0.46], [3.57, 8.7, 8.86], [11.37, 5.84, 5.92], [1.69, 8.28, 6.41]], "O": [[3.37, 7.56, 1.25], [3.04, 10.35, 4.88], [2.75, 1.97, 1.58], [8.3, 10.68, 8.37], [1.01, 9.1, 2.31], [0.63, 4.01, 8.18], [10.42, 6.38, 1.84], [8.69, 8.73, 0.53], [5.12, 1.21, 10.43], [8.62, 6.86, 10.11], [6.45, 5.57, 2.74], [5.56, 11.18, 7.99], [1.39, 6.23, 3.61], [8.01, 1.84, 3.4], [7.31, 10.73, 5.37], [10.48, 8.03, 4.19], [11.12, 3.0, 10.71], [6.5, 3.63, 4.88], [10.86, 1.98, 1.52], [1.0, 0.95, 3.92], [1.3, 6.07, 10.19], [4.94, 8.59, 3.13], [7.95, 8.02, 3.35], [5.56, 10.97, 2.18], [10.54, 10.85, 0.53], [3.98, 6.05, 4.8], [3.51, 10.49, 0.36], [4.36, 5.11, 10.27], [5.07, 0.94, 4.94], [1.01, 0.79, 11.06], [2.98, 3.02, 5.63], [10.59, 0.27, 9.23]], "Y": [[3.96, 1.24, 6.69], [4.85, 6.75, 8.69], [8.07, 6.64, 1.64], [10.69, 3.79, 6.55], [1.42, 7.98, 9.13], [10.94, 8.07, 6.47], [10.4, 8.95, 2.07], [0.99, 11.21, 5.66], [7.07, 1.5, 5.34], [5.21, 10.45, 4.35], [7.1, 0.78, 9.15], [4.37, 10.55, 9.8], [2.02, 6.06, 5.97], [1.28, 10.47, 0.59], [4.72, 4.37, 6.12], [4.6, 1.01, 1.02]]}}, "density": {"method": "The volume that VASP's r²SCAN+rVV10 gave after the learned potential's quench.", "known_error": "It was 4% from the measured density (root mean square) in 45 oxide glasses and dense films.", "g_per_cm3": 7.0}, "thermal_conductivity": {"method": "Calculated by the harmonic theory of Allen and Feldman, in r²SCAN+rVV10 without spin, by our plane-wave PAW DFT code. That relaxed the cell's atoms again at its volume, to 0.003 eV/Å, and found its force constants by perturbation theory, at 500 eV and Γ. They were interpolated to 4×4×4 wavevectors, with the long-ranged forces of the Born charges. A mode's diffusivity sums its couplings to the others by the heat flux, and we gave that sum's delta function a Gaussian's standard deviation of 0.94 meV, which is four spacings of the lower half of the modes. The modes have Bose–Einstein statistics, and the structure is frozen at every temperature. Anharmonicity, the long free paths of sound waves, any electrons' heat and a film's interfaces are left out.", "known_error": "It usually reads low, and it failed its check on films. For about 55 bulk oxide glasses at room temperature, it gave a median 0.8 of the measured value, and 0.65 to 1.1 for eight in ten. About a quarter of those were measured as diffusivities, which we multiplied by our own heat capacities. For 19 oxide and nitride films the median was 0.8 too, but that range was 0.5 to 1.6, and it predicted the changes between one laboratory's films no better than assuming none. In–Zn and In–Ga–Zn oxides read 0.45 to 0.75, and no oxide of Hf or Zr could be checked. Other temperatures are nearly unchecked, and the cold values can be much lower still, as Si₃N₄'s was at 100 K.", "at_300_k_w_per_m_k": 0.728, "along_x_y_and_z_at_300_k_w_per_m_k": [0.747, 0.73, 0.708], "by_temperature_w_per_m_k": {"100 K": 0.409, "150 K": 0.537, "200 K": 0.626, "250 K": 0.687, "300 K": 0.728, "400 K": 0.778, "500 K": 0.805, "600 K": 0.821}}, "dielectric_response": {"method": "Perturbation theory in r²SCAN+rVV10 by our DFT code, on a shifted 2×2×2 mesh, with the ions' part from the harmonic modes at Γ. One soft mode can dominate that part in a cell.", "known_error": "These weren't themselves checked against measurements. In 356 oxide cells both constants were a median 2% above those of a method in VASP, whose static constant erred by about 25% against measured oxides. That one was 1.6 to 1.8 times too high for five of nine films with much La or Zr, and only 0.4 to 0.6 of the four highest measured constants, those of Nb₂O₅, SrTa₂O₆, LaLuO₃ and a bismuth borate.", "electronic_dielectric_constant": 5.3, "static_dielectric_constant": 20.6, "mean_born_charges_e": {"Hf": 4.31, "La": 4.12, "N": -3.21, "O": -2.67, "Y": 3.68}}, "notes_on_the_results": {"remarks": ["2 of the 6 melts showed Bragg peaks at first, and ended amorphous only when cooled again, faster."]}, "run_times": ["r²SCAN+rVV10 relaxation, perturbation theory with a field and Allen–Feldman sums in our DFT code (100 atoms): 1,035 s on 16 vCPUs (AMD EPYC)."]}